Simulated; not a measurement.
{"formula": "CaLaMn2O6", "space_group": "P2_1/m", "property": "plasma frequency and Fermi velocity", "method": {"name": "r²SCAN+U (U = 1.7 eV on Mn)", "program": "The DFT code and BoltzTraP2 26.3.1", "known_error": "In our tests on 28 metals, its plasma frequencies missed the measured ones by 13% in the median and were mostly too high, most of all in the magnets Fe and FeSn, at 1.7 and 2.6 times the measured."}, "notes": ["BoltzTraP2 interpolated the bands from 699 irreducible k-points. The sums over the Fermi surface are at 300 K, without spin–orbit coupling. The plasma frequency is Drude's, unscreened. All electrons are taken to have one mean free path λ, which isn't calculated. Correlations that make electrons heavier are left out.", "These figures depend on the U, and this method can leave a real Mott insulator metallic.", "These are the figures of the magnetic order that is given, and can change much with that order.", "The remaining notes are on the crystal's structure and ground state.", "r²SCAN+U can choose the wrong magnetic order, or give one to a crystal that really has none."], "caution": "The crystal's structure or ground state is in some doubt; see the notes after the results.", "structure": {"cell": {"a": 5.415, "b": 7.695, "c": 5.408, "beta": 90.02}, "sites": [["Ca", "2e", 0.0049, 0.25, 0.475], ["La", "2e", 0.4958, 0.25, 0.9798], ["Mn", "2a", 0, 0, 0], ["Mn", "2d", 0.5, 0, 0.5], ["O", "2e", 0.5661, 0.25, 0.4909], ["O", "2e", 0.947, 0.25, 0.0279], ["O", "4f", 0.2238, 0.0413, 0.7228], ["O", "4f", 0.2813, 0.0221, 0.2189]], "relaxed_in": "r²SCAN+U (U = 1.7 eV on Mn)", "starting_structure": "a calculated one from the Alexandria database"}, "values": {"plasma_frequency_eV": 2.94, "rms_fermi_velocity_1e5_m_per_s": 5.3, "resistivity_times_mean_free_path_1e-16_ohm_m2": 32.0, "lowest_plasma_frequency_eV": 2.69, "highest_plasma_frequency_eV": 3.09, "resistivity_times_mean_free_path_along_best_axis_1e-16_ohm_m2": 29.7, "resistivity_times_mean_free_path_along_worst_axis_1e-16_ohm_m2": 36.8, "spin_polarisation_of_current_percent": 100}, "ground_state": {"method": "r²SCAN+U", "program": "dft", "energy_above_hull_meV_per_atom": 0, "magnetic_order": "ferromagnetic"}, "notes_on_the_results": {"notes": ["The plasma frequency is 3.09 eV along b, 3.02 at 3° from [101] and 2.69 at 3° from [10−1], with a root mean square of 2.94.", "The resistivity times λ is 29.7 × 10⁻¹⁶ Ω m² along b, 30.4 at 2° from [101] and 36.8 at 2° from [10−1], with a harmonic mean of 32.0.", "The mean plasma frequency is 2.94 eV for the majority spin and 0.00 eV for the minority spin, which add in squares. In these sums the two spins have 0.13 and 0.00 states per eV and atom. With one relaxation time, the current's spin polarisation is 100%, in favour of the majority spin.", "The remaining notes are on the crystal's structure and ground state.", "The crystal comes out as a metal with its U, which suits insulators: a U favours moments, and an order of charges or orbitals that would open a gap can be missed."]}, "run_times": {"this_property": ["r²SCAN+U single point with band energies, 6 runs (20 atoms, 400 k-points, spin-polarised): from 51 s (bands at 320 k-points) to 2.4 min (bands at 349 k-points) on 16 vCPUs, summing to 7.5 min.", "BoltzTraP2, band interpolation and Boltzmann transport, 3 runs (20 atoms, 4 bands): from 5 s (260 irreducible k-points) to 6 s (108 irreducible k-points) on 4 vCPUs (Intel Xeon), summing to 16 s.", "Together these used 2.0 vCPU-hours."]}}